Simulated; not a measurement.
{"material": "amorphous Ba₀.₇Al₀.₃O₁.₁₅ on GaN", "family": "amorphous insulators on GaN and silicon carbide", "design": {"channel": "GaN", "host": "Ba", "guest": "Al", "share": 0.3, "nitrogen": 0}, "what": "one cell of amorphous Ba₀.₇Al₀.₃O₁.₁₅", "formula": "Al14Ba32O53", "method": "Quenched from the melt with the learned potential PET-MAD, which also gave the vibrations, and relaxed with its cell in r²SCAN (our DFT code). The gap with vibrations is from one snapshot, so its difference from the gap at rest is noisy. A gap is at Γ. It passes over one filled level for every 20 anions, and up to as many empty ones that are spread over fewer than ten atoms. Our DFT code is version 0.2.0, and VASP is version 6.6.1, in our patched build r10. PET-MAD gives forces in two ways, as the gradient of its energy and by a quicker direct prediction, which needn't agree with it. This cell was quenched with the gradient, and the glasses in the method's own check against measurements with the direct forces. The optical permittivity is from r²SCAN in VASP.", "check_against_measurements": {"summary": "Barriers for holes were compared with 18 photoemission values from three groups, mostly of simple oxides on GaN. A change of insulator within one group's values was 0.63 eV off, against 1.03 eV for predicting no change, but among the metal oxides alone it was hardly better than predicting no change. Barriers for electrons failed the same check (1.6 eV off, no better than no change), and oxynitrides, the interface's own dipole and the other properties are unchecked.", "properties": {"barrier for holes": {"bar": "missed, with an error in a change of 0.63 eV, where 0.5 was allowed and predicting no change gives 1.03", "least_change_taken_as_resolved": "0.65 eV"}}, "failed": {"barrier for electrons": "an error in a change of 1.63 eV, against a bar of 0.50 and 1.60 for predicting no change"}}, "known_limit": "Against 12 measured cases on GaN and SiC, ten of this method's conduction edges were within about 0.8 eV, as often high as low. MgO's was about 3 eV too low, and that of an oxide of Al and Ti 1.5 eV too high. So a change in the barrier for electrons between insulators was no better than predicting none.", "caveats": ["By our own rule, a cell is partly crystallised if its cations' strongest Bragg peak is over half a perfect crystal's. Glassy ones have 0.15 to 0.4 of it, and some lie between.", "The hybrid's gaps of these glasses can miss those of real films by about 2 eV either way. Silica's is 9.9 eV against a measured 8.9 (Afanas'ev and Stesmans, 2000), and MgO's barriers on GaN are 2.3 eV for holes and 0.1 for electrons, against a measured 1.2 and 2.8 (Supardan and colleagues, 2019)."], "quench_ps": 14.1, "partly_crystallised": false, "density_g_cm3": 4.772, "optical_permittivity_zz": 3.262, "gap_ev": {"r2scan": 3.137, "hse06": 4.013, "dielectric_dependent_pbe0": 5.211, "dielectric_dependent_pbe0_with_vibrations": 5.126}, "cations": {"Al": {"anions_around": 4.0, "median_bond_angstrom": 1.772}, "Ba": {"anions_around": 5.438, "median_bond_angstrom": 2.688}}, "largest_force_left_ev_angstrom": 0.046, "structure_from_learned_potential": {"lattice_angstrom": [[12.481, 0.0, 0.0], [0.0, 12.481, 0.0], [0.0, 0.0, 12.481]], "sites_fractional": [["Ba", 0.4152, 0.3403, 0.241], ["Ba", 0.0905, 0.6305, 0.86], ["O", 0.7809, 0.4141, 0.6531], ["Al", 0.6398, 0.0181, 0.0078], ["Al", 0.7073, 0.4066, 0.3398], ["O", 0.3933, 0.2023, 0.7098], ["Ba", 0.8827, 0.7664, 0.6679], ["Al", 0.4255, 0.9006, 0.9972], ["O", 0.2074, 0.3156, 0.2053], ["O", 0.7305, 0.5243, 0.2571], ["Ba", 0.0347, 0.3508, 0.7427], ["O", 0.3512, 0.81, 0.3662], ["Ba", 0.6143, 0.751, 0.899], ["Al", 0.0063, 0.1077, 0.1069], ["O", 0.1234, 0.8409, 0.3984], ["O", 0.5021, 0.5331, 0.1945], ["O", 0.185, 0.5149, 0.7304], ["Ba", 0.129, 0.9365, 0.6069], ["O", 0.2436, 0.6395, 0.4734], ["O", 0.674, 0.2075, 0.6965], ["Al", 0.5701, 0.4448, 0.9407], ["Ba", 0.3098, 0.145, 0.0255], ["Ba", 0.8261, 0.0565, 0.793], ["O", 0.0392, 0.3475, 0.5083], ["O", 0.3361, 0.1326, 0.2555], ["O", 0.859, 0.262, 0.8055], ["O", 0.5008, 0.7605, 0.5477], ["O", 0.8172, 0.9441, 0.6272], ["Ba", 0.5448, 0.2003, 0.8588], ["O", 0.2128, 0.2602, 0.8513], ["Ba", 0.3792, 0.6399, 0.0799], ["O", 0.2443, 0.0428, 0.7688], ["Al", 0.0883, 0.2144, 0.5119], ["O", 0.6642, 0.9626, 0.1365], ["Al", 0.411, 0.854, 0.4888], ["Ba", 0.2429, 0.4448, 0.521], ["Ba", 0.1502, 0.9279, 0.9029], ["Ba", 0.7561, 0.149, 0.2236], ["Ba", 0.6782, 0.8915, 0.4797], ["Ba", 0.1231, 0.3794, 0.0261], ["O", 0.3178, 0.8821, 0.5911], ["O", 0.7748, 0.6663, 0.8116], ["Ba", 0.8187, 0.3085, 0.995], ["Ba", 0.009, 0.3651, 0.2872], ["Al", 0.7451, 0.3191, 0.7476], ["Ba", 0.841, 0.5902, 0.9902], ["O", 0.0062, 0.5496, 0.1945], ["O", 0.1867, 0.2133, 0.6166], ["O", 0.9441, 0.0119, 0.1938], ["O", 0.5093, 0.5612, 0.8913], ["O", 0.3068, 0.935, 0.0626], ["O", 0.9979, 0.113, 0.5416], ["O", 0.3868, 0.3194, 0.4356], ["O", 0.8195, 0.3302, 0.3685], ["O", 0.1863, 0.5772, 0.0409], ["O", 0.0692, 0.8164, 0.7587], ["Ba", 0.3504, 0.4258, 0.8084], ["Al", 0.2554, 0.181, 0.7397], ["O", 0.7002, 0.9402, 0.9082], ["O", 0.4365, 0.4946, 0.6389], ["Ba", 0.1475, 0.8968, 0.1972], ["O", 0.4712, 0.3497, 0.978], ["O", 0.9975, 0.0496, 0.9776], ["O", 0.4965, 0.0255, 0.9841], ["Ba", 0.3403, 0.133, 0.4781], ["Ba", 0.3293, 0.678, 0.6579], ["Ba", 0.5309, 0.3325, 0.568], ["O", 0.198, 0.6931, 0.2393], ["Ba", 0.4537, 0.9598, 0.2552], ["Ba", 0.435, 0.9731, 0.7235], ["O", 0.5066, 0.8178, 0.0844], ["O", 0.629, 0.3463, 0.2363], ["O", 0.1428, 0.1103, 0.1489], ["O", 0.8225, 0.6938, 0.4778], ["O", 0.6522, 0.3848, 0.8364], ["O", 0.7668, 0.056, 0.3924], ["O", 0.6269, 0.7946, 0.29], ["Al", 0.6275, 0.4768, 0.1703], ["Ba", 0.8465, 0.6863, 0.2771], ["O", 0.7311, 0.7451, 0.0877], ["O", 0.1451, 0.1779, 0.3841], ["Ba", 0.9521, 0.9772, 0.3978], ["O", 0.6482, 0.4592, 0.4546], ["Al", 0.2038, 0.1842, 0.255], ["O", 0.696, 0.1461, 0.0017], ["Ba", 0.8745, 0.8914, 0.0408], ["Al", 0.1042, 0.6385, 0.1433], ["Ba", 0.636, 0.5606, 0.6917], ["Al", 0.6352, 0.8223, 0.1544], ["O", 0.4788, 0.9751, 0.4611], ["O", 0.6702, 0.4709, 0.0381], ["O", 0.0334, 0.7508, 0.082], ["O", 0.953, 0.2368, 0.1284], ["Al", 0.2231, 0.7385, 0.3764], ["Ba", 0.5384, 0.6313, 0.3849], ["O", 0.9788, 0.4611, 0.914], ["Ba", 0.8092, 0.1907, 0.5312], ["Ba", 0.8726, 0.4961, 0.5073], ["O", 0.4088, 0.8374, 0.8739]]}, "structure_after_r2scan": {"lattice_angstrom": [[12.389, 0.438, 0.23], [0.438, 12.672, -0.088], [0.23, -0.088, 12.478]], "sites_fractional": [["Ba", 0.4132, 0.3386, 0.2375], ["Ba", 0.0652, 0.6367, 0.8758], ["O", 0.7519, 0.3971, 0.6434], ["Al", 0.6467, 0.0176, 0.9971], ["Al", 0.7037, 0.4112, 0.341], ["O", 0.385, 0.2003, 0.7151], ["Ba", 0.9154, 0.7511, 0.6316], ["Al", 0.4323, 0.9032, 0.9972], ["O", 0.2156, 0.2864, 0.1787], ["O", 0.7245, 0.5196, 0.2518], ["Ba", 0.0254, 0.3589, 0.749], ["O", 0.36, 0.7966, 0.3834], ["Ba", 0.6228, 0.7804, 0.865], ["Al", 0.0085, 0.1004, 0.1395], ["O", 0.1296, 0.8453, 0.4088], ["O", 0.4961, 0.5305, 0.1961], ["O", 0.1632, 0.5239, 0.7386], ["Ba", 0.1254, 0.9561, 0.612], ["O", 0.235, 0.6367, 0.4771], ["O", 0.6692, 0.1961, 0.7027], ["Al", 0.5712, 0.4562, 0.935], ["Ba", 0.2419, 0.1319, 0.0206], ["Ba", 0.8218, 0.0528, 0.7644], ["O", 0.0238, 0.3545, 0.5277], ["O", 0.3492, 0.128, 0.2779], ["O", 0.8579, 0.2541, 0.7957], ["O", 0.5097, 0.7537, 0.5595], ["O", 0.8574, 0.9346, 0.6006], ["Ba", 0.5278, 0.2131, 0.8746], ["O", 0.1984, 0.27, 0.8547], ["Ba", 0.397, 0.6366, 0.0595], ["O", 0.2405, 0.0496, 0.7888], ["Al", 0.0882, 0.2256, 0.5183], ["O", 0.6665, 0.9595, 0.124], ["Al", 0.4143, 0.8477, 0.5038], ["Ba", 0.2363, 0.4456, 0.5192], ["Ba", 0.1851, 0.8949, 0.8983], ["Ba", 0.74, 0.1388, 0.2239], ["Ba", 0.6837, 0.8822, 0.469], ["Ba", 0.1201, 0.4057, 0.039], ["O", 0.3156, 0.8826, 0.6054], ["O", 0.7738, 0.6719, 0.7578], ["Ba", 0.8185, 0.297, 0.994], ["Ba", 0.0098, 0.3508, 0.291], ["Al", 0.7358, 0.3085, 0.7459], ["Ba", 0.7919, 0.5807, 0.9394], ["O", 0.0426, 0.5367, 0.2019], ["O", 0.1752, 0.2057, 0.6286], ["O", 0.9209, 0.0121, 0.1982], ["O", 0.5529, 0.586, 0.8891], ["O", 0.3161, 0.9386, 0.0753], ["O", 0.0063, 0.1199, 0.5147], ["O", 0.3966, 0.3281, 0.4361], ["O", 0.8199, 0.3377, 0.3746], ["O", 0.1964, 0.5909, 0.0337], ["O", 0.0917, 0.8026, 0.7535], ["Ba", 0.3285, 0.4256, 0.8107], ["Al", 0.247, 0.1826, 0.7486], ["O", 0.7279, 0.9432, 0.9002], ["O", 0.4193, 0.4949, 0.6479], ["Ba", 0.152, 0.8916, 0.2003], ["O", 0.4534, 0.3958, 0.9714], ["O", 0.0624, 0.033, 0.0205], ["O", 0.5074, 0.0134, 0.9598], ["Ba", 0.3558, 0.1457, 0.4882], ["Ba", 0.2924, 0.6823, 0.6604], ["Ba", 0.5361, 0.3407, 0.5698], ["O", 0.2134, 0.6931, 0.2449], ["Ba", 0.4504, 0.947, 0.261], ["Ba", 0.4324, 0.9801, 0.7269], ["O", 0.5196, 0.8146, 0.0707], ["O", 0.6296, 0.3449, 0.2424], ["O", 0.124, 0.0987, 0.2204], ["O", 0.8316, 0.6989, 0.4541], ["O", 0.648, 0.3739, 0.8423], ["O", 0.748, 0.0603, 0.3998], ["O", 0.6325, 0.7958, 0.2747], ["Al", 0.6241, 0.469, 0.1706], ["Ba", 0.8556, 0.669, 0.2528], ["O", 0.7506, 0.7459, 0.0676], ["O", 0.171, 0.2296, 0.4004], ["Ba", 0.9446, 0.9655, 0.4019], ["O", 0.6395, 0.473, 0.4544], ["Al", 0.2163, 0.1823, 0.2721], ["O", 0.6841, 0.1473, 0.9997], ["Ba", 0.8895, 0.8923, 0.0396], ["Al", 0.121, 0.6399, 0.1537], ["Ba", 0.608, 0.5801, 0.6676], ["Al", 0.6459, 0.8208, 0.138], ["O", 0.4777, 0.9637, 0.4709], ["O", 0.6665, 0.4559, 0.0381], ["O", 0.0344, 0.7496, 0.1089], ["O", 0.9505, 0.2298, 0.1332], ["Al", 0.2287, 0.7376, 0.3833], ["Ba", 0.5354, 0.6401, 0.3688], ["O", 0.9607, 0.4644, 0.9228], ["Ba", 0.8107, 0.1984, 0.5231], ["Ba", 0.8548, 0.4964, 0.5153], ["O", 0.4, 0.8412, 0.8767]]}, "run_times": ["r²SCAN and HSE06 on the channel's crystal in our DFT code (4 atoms): 11 s on 16 vCPUs (Intel Xeon).", "melt and quench of the insulator on the channel with PET-MAD, 10 runs (278 atoms): 665 to 1,303 s each on 16 vCPUs (AMD EPYC, Intel Xeon).", "r²SCAN relaxation of the stack in our DFT code, 10 runs (368 atoms): 548 to 1,265 s each on 16 vCPUs (AMD EPYC, Intel Xeon).", "melt, quench and vibrations of the glass with PET-MAD, on its energy's gradient, 6 runs (99 atoms): 2,522 to 2,604 s each on 4 vCPUs (AMD EPYC).", "r²SCAN relaxation of the glass in our DFT code, 6 runs (99 atoms): 141 to 354 s each on 16 vCPUs (AMD EPYC, Intel Xeon).", "levels of the glass in our DFT code, once with HSE06 and twice with dielectric-dependent PBE0, 6 runs (99 atoms): 276 to 429 s each on 16 vCPUs (AMD EPYC, Intel Xeon)."]}